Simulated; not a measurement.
{"series": "Knocking atoms off bare Mo(110), then modified (added H: 12 in the cell, or 14.3 per nm²), along the normal", "what_changes": "the kicked atoms", "about": "These values are gathered from the members' own records, and the series may have further members that aren't given here. A pair of members is compared in the methods that have both. The methods disagree on it if two put it in opposite orders, each by more than any stated margin, and it's otherwise too close to tell if one is within that margin. Signs are counted likewise. A percentage is null where the mean size is within the margin. Agreement between methods doesn't show that they're right.", "quantities": [{"quantity": "the least kick that takes it off, in eV", "methods_and_checks": ["Molecular dynamics in r²SCAN in VASP, on few k-points, with each threshold found to within 3%. Where surfaces are compared, each has one site, chosen for its few bonds to the host, and beside a foreign atom if any is. It needn't be the easiest site. A group's atoms all get the same velocity, and the threshold for a recoil of just one of them could be quite different. A sample was searched again in other functionals. Three thresholds in r²SCAN were checked against electron-beam damage. A threshold's largest part is the energy to free an atom, which was checked by 24 elements' cohesive energies, without zero-point or spin–orbit terms. In r²SCAN those are a mean of 0.36 eV (6%) off, and the differences between elements 0.51 eV (25%), of which 94% have the right sign. The three thresholds meet the marks that were set beforehand, but those differences miss theirs, of 20%, so a comparison between elemental solids is rough."], "members": [{"member": "H from atom 36, with 3 bonds to Mo", "r²SCAN": 3.22}, {"member": "Mo from atom 32, with 13 bonds to H and Mo", "note": "It probably has to squeeze past another atom.", "r²SCAN": 8.36}, {"member": "MoH from atom 32, with 14 bonds to H and Mo", "note": "Mo leaves.", "r²SCAN": 8.21}]}, {"quantity": "the frozen removal energy, in eV", "methods_and_checks": ["In VASP, on few k-points. The energy to take the kicked atoms far away with every atom frozen, theirs and the slab's, as single points on the r²SCAN structure. The slab and the free atoms are each neutral, and each the lowest that a few starting spins led to. The other methods start from r²SCAN's electronic states, and only rVV10 has long-range dispersion. Nothing relaxes, so it's more than a desorption energy. It can't be measured."], "members": [{"member": "H from atom 36, with 3 bonds to Mo", "r²SCAN": 3.16, "r²SCAN+rVV10": 3.21, "PBEsol": 3.25, "RPBE": 2.89}, {"member": "Mo from atom 32, with 13 bonds to H and Mo", "r²SCAN": 7.87, "r²SCAN+rVV10": 8.27, "PBEsol": 9.55, "RPBE": 7.54}, {"member": "MoH from atom 32, with 14 bonds to H and Mo", "r²SCAN": 8.5, "r²SCAN+rVV10": 8.94, "PBEsol": 10.07, "RPBE": 7.85}], "agreement": {"margin": 0.1, "all methods": {"on_each_member's_sign": {"agree": 3, "disagree": 0}, "on_each_pair's_order": {"agree": 3, "disagree": 0}}, "r²SCAN+rVV10 against r²SCAN": {"on_each_member's_sign": {"agree": 3, "disagree": 0}, "on_each_pair's_order": {"agree": 3, "disagree": 0}, "mean_difference": 0.297, "mean_absolute_difference_as_percent_of_the_mean_size": 4.6, "mean_absolute_difference_in_changes_between_members_as_percent_of_their_mean_size": 7.3}, "PBEsol against r²SCAN": {"on_each_member's_sign": {"agree": 3, "disagree": 0}, "on_each_pair's_order": {"agree": 3, "disagree": 0}, "mean_difference": 1.11, "mean_absolute_difference_as_percent_of_the_mean_size": 17.1, "mean_absolute_difference_in_changes_between_members_as_percent_of_their_mean_size": 29.8}, "RPBE against r²SCAN": {"on_each_member's_sign": {"agree": 3, "disagree": 0}, "on_each_pair's_order": {"agree": 3, "disagree": 0}, "mean_difference": -0.417, "mean_absolute_difference_as_percent_of_the_mean_size": 6.4, "mean_absolute_difference_in_changes_between_members_as_percent_of_their_mean_size": 7.1}}}]}